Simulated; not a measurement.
{"material": "amorphous Si₇₂Y₁₈Al₁₀ oxide", "nominal_atomic_percent": {"Al": 3.5, "O": 65.03, "Si": 25.17, "Y": 6.29}, "how_its_cells_were_made": "The learned potential PET-MAD-S 1.6 cooled 6 melts of about 101 atoms (starting temperature 4000 to 4300 K) at 88 to 95 K/ps, with its pressure corrected to DFT's, to 45% of their starting temperature, and then to 300 K in a few ps. VASP, in r²SCAN+rVV10 without spin, then relaxed each glass's atoms and volume at 0 K. Springs kept the hot anions from pairing. So fast a quench leaves more disorder than a real glass has, and the composition may really crystallise or unmix.", "cell": "Number 1 of 6. One cell's values scatter about the glass's.", "atoms_in_the_cell": {"Al": 4, "O": 65, "Si": 25, "Y": 6}, "structure": {"method": "A learned potential's quench, last relaxed in r²SCAN+rVV10 by our DFT code.", "cubic_cell_side_angstrom": 11.097, "positions_angstrom": {"Al": [[9.72, 5.81, 4.52], [1.03, 6.39, 7.45], [0.09, 8.71, 5.2], [3.59, 4.75, 10.19]], "O": [[2.06, 5.76, 3.2], [1.7, 1.87, 0.06], [6.31, 6.58, 10.46], [7.73, 8.27, 0.92], [3.9, 6.58, 6.15], [9.31, 3.67, 7.32], [4.83, 10.36, 8.38], [0.22, 10.55, 8.08], [4.19, 2.75, 4.7], [10.79, 4.51, 4.08], [4.78, 1.29, 1.44], [9.29, 8.96, 5.39], [5.28, 3.62, 2.4], [3.3, 10.94, 10.41], [5.16, 7.36, 8.11], [1.57, 8.18, 1.02], [2.56, 0.09, 1.82], [9.98, 3.4, 1.86], [4.55, 0.61, 6.25], [2.5, 6.53, 8.34], [10.57, 3.25, 10.49], [2.19, 1.15, 5.19], [7.35, 2.65, 8.79], [8.3, 5.83, 3.6], [6.9, 2.69, 0.48], [0.13, 1.82, 3.7], [9.26, 6.08, 6.21], [10.79, 5.68, 8.32], [7.08, 9.29, 3.82], [8.72, 10.84, 0.76], [4.49, 4.96, 8.62], [8.57, 0.24, 4.35], [0.86, 8.47, 9.58], [6.04, 0.13, 10.42], [4.91, 8.78, 10.33], [9.42, 1.24, 8.39], [9.43, 9.32, 2.79], [6.71, 7.12, 5.26], [8.49, 4.82, 11.02], [0.77, 10.56, 0.02], [4.68, 3.53, 10.9], [6.52, 1.94, 4.03], [7.78, 1.73, 6.33], [10.72, 5.71, 0.57], [3.44, 9.25, 6.47], [0.43, 10.35, 4.73], [10.13, 8.64, 0.33], [4.79, 9.69, 1.75], [5.85, 6.5, 2.88], [1.99, 7.88, 4.79], [0.53, 8.16, 6.94], [9.61, 8.45, 8.5], [1.93, 4.19, 10.12], [4.24, 0.2, 3.78], [0.86, 2.02, 8.68], [10.93, 7.12, 4.28], [6.06, 9.42, 6.21], [8.13, 5.84, 8.45], [7.26, 8.5, 9.04], [4.54, 8.38, 4.31], [8.9, 2.84, 4.2], [3.67, 6.09, 0.22], [10.96, 1.33, 6.28], [1.28, 5.64, 5.91], [6.2, 4.54, 4.68]], "Si": [[5.38, 2.72, 1.05], [3.45, 7.99, 5.46], [8.63, 9.75, 4.11], [7.95, 1.67, 4.72], [9.41, 5.25, 7.61], [6.06, 8.56, 4.79], [4.77, 10.41, 9.99], [4.15, 11.07, 2.19], [8.9, 9.34, 1.24], [10.98, 1.02, 7.86], [0.63, 8.95, 0.03], [1.33, 6.32, 4.47], [1.0, 2.86, 10.08], [3.98, 6.28, 7.78], [5.9, 7.81, 9.47], [0.64, 0.84, 4.91], [0.01, 8.97, 8.3], [6.77, 5.93, 4.02], [4.71, 10.22, 6.83], [10.29, 3.13, 3.44], [2.1, 0.33, 0.3], [9.92, 4.31, 0.5], [3.77, 1.2, 4.95], [5.54, 3.25, 3.95], [8.43, 2.37, 7.65]], "Y": [[8.77, 7.05, 10.42], [7.86, 1.07, 10.51], [5.27, 7.65, 1.25], [1.71, 6.08, 1.12], [6.65, 4.37, 9.92], [8.02, 7.89, 7.11]]}}, "density": {"method": "The volume that VASP's r²SCAN+rVV10 gave after the learned potential's quench.", "known_error": "It was 4% from the measured density (root mean square) in 45 oxide glasses and dense films.", "g_per_cm3": 2.9}, "thermal_conductivity": {"method": "Calculated by the harmonic theory of Allen and Feldman, in r²SCAN+rVV10 without spin, by our plane-wave PAW DFT code. That relaxed the cell's atoms again at its volume, to 0.003 eV/Å, and found its force constants by perturbation theory, at 500 eV and Γ. They were interpolated to 4×4×4 wavevectors, with the long-ranged forces of the Born charges. A mode's diffusivity sums its couplings to the others by the heat flux, and we gave that sum's delta function a Gaussian's standard deviation of 1.4 meV, which is four spacings of the lower half of the modes. The modes have Bose–Einstein statistics, and the structure is frozen at every temperature. Anharmonicity, the long free paths of sound waves, any electrons' heat and a film's interfaces are left out.", "known_error": "It usually reads low, and it failed its check on films. For about 55 bulk oxide glasses at room temperature, it gave a median 0.8 of the measured value, and 0.65 to 1.1 for eight in ten. About a quarter of those were measured as diffusivities, which we multiplied by our own heat capacities. For 19 oxide and nitride films the median was 0.8 too, but that range was 0.5 to 1.6, and it predicted the changes between one laboratory's films no better than assuming none. In–Zn and In–Ga–Zn oxides read 0.45 to 0.75, and no oxide of Hf or Zr could be checked. Other temperatures are nearly unchecked, and the cold values can be much lower still, as Si₃N₄'s was at 100 K.", "at_300_k_w_per_m_k": 0.806, "along_x_y_and_z_at_300_k_w_per_m_k": [0.791, 0.833, 0.793], "by_temperature_w_per_m_k": {"100 K": 0.399, "150 K": 0.556, "200 K": 0.666, "250 K": 0.745, "300 K": 0.806, "400 K": 0.89, "500 K": 0.944, "600 K": 0.98}}, "dielectric_response": {"method": "Perturbation theory in r²SCAN+rVV10 by our DFT code, on a shifted 2×2×2 mesh, with the ions' part from the harmonic modes at Γ. One soft mode can dominate that part in a cell.", "known_error": "These weren't themselves checked against measurements. In 356 oxide cells both constants were a median 2% above those of a method in VASP, whose static constant erred by about 25% against measured oxides. That one was 1.6 to 1.8 times too high for five of nine films with much La or Zr, and only 0.4 to 0.6 of the four highest measured constants, those of Nb₂O₅, SrTa₂O₆, LaLuO₃ and a bismuth borate.", "electronic_dielectric_constant": 2.52, "static_dielectric_constant": 6.41, "mean_born_charges_e": {"Al": 2.73, "O": -1.74, "Si": 3.26, "Y": 3.49}}, "run_times": ["r²SCAN+rVV10 relaxation, perturbation theory with a field and Allen–Feldman sums in our DFT code (100 atoms): 412 s on 16 vCPUs (AMD EPYC)."]}